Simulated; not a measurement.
{"formula": "Fe2NiAl", "space_group": "P4/mmm", "property": "optical response and colour of a metal", "method": {"name": "r²SCAN", "program": "dft", "known_error": "In our tests on 21 metals, its reflectance near 633 nm missed the measured one by 4 percentage points in the median, but by 19 to 28 in copper, TiN and AuAl₂, and in an earlier test by 38 in VN."}, "notes": ["The spectrum is that of independent particles, without local fields or spin–orbit coupling. The free electrons' damping isn't calculated, but taken as 0.1 eV. The transitions between bands are smeared by 0.1 eV, and their lifetimes, which would smooth peaks and dips, are left out.", "A reflectance is a flat surface's at normal incidence, and the colour is that of its mirror reflection in daylight. They and ε are means over polarisations. The film is free-standing and has that mean ε, and the sunlight is AM1.5G. The sphere is far smaller than the wavelength, and a value for a range is a mean over photon energy. The dip is the lowest clear local minimum from 390 to 750 nm, and its place is only rough.", "These are the figures of the magnetic order that is given, and can change much with that order. The plasma energy and colour can be far off if the moments are false.", "The lowest plasmon is taken as the first energy at which ε₁ rises through zero with an ε₂ under 2, or under 5 if that zero is sharp. The strongest peak of energy loss can lie far higher. Over 8 eV ε₁ often grazes zero, so the plasmon can be many eV wide, and another zero could have counted. Its energy hasn't been tested against measurement.", "The remaining notes are on the crystal's structure and ground state.", "r²SCAN puts the magnetic metals Cr, Fe and Co too low in energy beside many of their compounds, so one that has been made can seem unstable, most of all where that element is among its competing phases.", "r²SCAN can give a metal moments that are too large, or that the real one lacks, and can choose the wrong order."], "caution": "The crystal's structure or ground state is in some doubt; see the notes after the results.", "structure": {"cell": {"a": 3.509, "c": 3.84}, "sites": [["Fe", "2e", 0, 0.5, 0.5], ["Ni", "1a", 0, 0, 0], ["Al", "1c", 0.5, 0.5, 0]], "relaxed_in": "r²SCAN", "starting_structure": "a calculated one from the Alexandria database"}, "values": {"unscreened_plasma_energy_of_free_electrons_eV": 4.62, "least_unscreened_plasma_energy_over_polarisations_eV": 4.21, "polarisation_of_plasmon_and_onset": "across c", "lowest_plasmon_eV": 19.11, "interband_onset_eV": null, "reflectance_percent": {"450 nm": 57, "550 nm": 52, "633 nm": 59, "650 nm": 61}, "permittivity_at_633_nm": {"ε1": -6.2, "ε2": 17}, "dip_in_reflectance": {"wavelength_nm": 550, "reflectance_percent": 52}, "interband_ε2": {"0.5 eV": 57, "0.75 eV": 55, "1 eV": 38, "1.25 eV": 35, "1.5 eV": 31, "2 eV": 16, "3 eV": 12, "5 eV": 6.6}, "plasmonic_quality_−ε1/ε2_at_633_nm": 0.36, "colour_CIELAB": {"L*": 78, "a*": 4, "b*": -2, "C*": 4}, "sunlight_absorbed_by_an_opaque_piece_percent": 38, "daylight_through_a_10_nm_film_percent": 26, "width_of_hyperbolic_range_eV": 0.0, "absorption_of_a_small_sphere_in_water_um2_per_um3": {"400 to 700 nm": 17, "700 to 1350 nm": 4.4}, "mean_interband_ε2_from_800_to_2500_nm": 43}, "ground_state": {"method": "r²SCAN", "program": "dft", "energy_above_hull_meV_per_atom": 82, "magnetic_order": "ferromagnetic"}, "notes_on_the_results": {"notes": ["The free electrons' plasma energy is 4.62 eV (4.8 across c and 4.2 along c). The plasmon is given for light polarised across c, where the crystal conducts best. That polarisation's ε₁ first rises through zero at 2.27 eV, but with an ε₂ of 16 that is too damped to count as a plasmon. The lowest zero that is sharp, or has little loss, is the plasmon at 19.11 eV. By axis, the lowest plasmons are: none under 8 eV (a zero at 2.27 eV is too damped) across c and 7.67 eV (a zero at 1.18 eV is too damped) along c.", "Up to 8 eV, the mean ε₂ of the transitions between bands has a local peak of 7.9 at 6.0 eV. For light polarised across c, the ε₂ of the transitions between bands is already over 1 at 0.3 eV, the lowest energy that is looked at, so no onset is given. A clear window, in which it stays under 1 just above the plasmon, is looked for only where the plasmon lies under 5 eV.", "The absorption of a small sphere of it in water has no strong, clear peak between 0.5 and 5 eV, but rises to 68 μm² per μm³ by 5 eV. The sphere's plasmon needs ε₁ near −3.5 and a small ε₂.", "From 3.57 eV to 4.18 eV, ε₁ is negative for one polarisation and positive for another, and that is the widest of several such stretches. But to count as hyperbolic it has to be larger in size than ε₂ in both, and no such range is 0.05 eV wide. Within that stretch it comes nearest at 3.89 eV, where ε is −2.0 + 10i across c and 1.6 + 8.5i along c.", "The remaining notes are on the crystal's structure and ground state.", "Another structure of this formula, one from OQMD in space group F-43m, lies 33 meV per atom below the crystal."]}, "run_times": {"this_property": ["r²SCAN single point with independent-particle optics (4 atoms, 4,312 k-points, 2,156-point k-mesh for the optics, 63 bands, k·p interpolation between the k-points, spin-polarised): 2.5 min on 4 vCPUs (Intel Xeon)."]}}